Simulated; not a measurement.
{"formula": "FeTc2F8", "space_group": "P-1", "property": "magnetic ground state among collinear orders", "method": {"name": "r²SCAN+U (U = 2.5 eV on Fe)", "program": "dft", "known_error": "On oxides and halides with a U in our tests, it told rightly whether a magnet has a net moment or is an antiferromagnet in 158 of 184, missed measured ordered moments by 0.3 μB on average, and gave an order to 10 of 11 that really have none. Its competing phases and elements may have used any of our builds. Put on one zero, their energies agreed within 0.13 meV per atom in nine of ten, but about one magnetic run in fifty ended in another state."}, "notes": ["The moments are spins alone, and a site's is that within a sphere whose radius is about 0.4 of its atom's shortest bond. That holds only a third to three quarters of a 4d or 5d ion's spin.", "A label such as F4 counts that element's sites, in the structure's order."], "caution": "Some of these results are doubtful; see the notes after them.", "structure": {"cell": {"a": 5.286, "b": 5.333, "c": 5.43, "alpha": 80.85, "beta": 87.23, "gamma": 81.77}, "sites": [["Fe", "1a", 0, 0, 0], ["Tc", "2i", 0.1943, 0.4307, 0.4534], ["F", "2i", 0.1416, 0.1551, 0.2716], ["F", "2i", 0.2192, 0.6516, 0.1345], ["F", "2i", 0.2591, 0.1736, 0.7486], ["F", "2i", 0.3573, 0.6656, 0.6098]], "relaxed_in": "r²SCAN+U (U = 2.5 eV on Fe)", "starting_structure": "a calculated one from the Alexandria database"}, "values": {"magnetic_order": "antiferromagnetic", "kind_of_order_is_decided_in_this_method": true, "net_moment_μB_per_formula_unit": 0.0, "site_moments_μB": {"Fe": [3.47, -3.47], "Tc": [0.95, -0.95], "F4": [0.05, -0.05], "F2": [0.03, -0.03], "F3": [0.07, -0.07]}}, "ground_state": {"method": "r²SCAN+U", "program": "dft", "energy_above_hull_meV_per_atom": 14}, "notes_on_the_results": {"notes": ["By their coarse meshes of k-points, the list's energies can be several meV off.", "The crystal's relaxation began in space group C2/m with 11 atoms in the primitive cell, and didn't keep that symmetry.", "Spins are opposed in all of the Tc–Tc pairs at 2.15 Å. The pairs that F bridges at over 140° are Fe–F–Tc at 3.89 Å (156°), all opposed.", "This is the lowest state found from 26 collinear starts. The list's distances and energies, per Fe or Tc atom, are from rougher runs with fewer k-points, on one structure from earlier in the search, far from the final one. With the two compared states relaxed and with the full k-points, this state lies 10.8 meV per Fe or Tc atom below the state whose large Fe spins are parallel. The list leaves out further states, from −0.8 up.", "The electrons with a U may settle in several states, and this is the lowest that a search found in this cell.", "The crystal has moments on Tc, which has no U, and in our tests on such compounds the gap in r²SCAN+U was typically a third of HSE06's."]}}